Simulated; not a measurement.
{"formula": "UMoO6", "space_group": "P2_1/c", "property": "refractive index and optical absorption", "method": {"name": "r²SCAN by independent particles, moved to HSE06's gap, without excitons, local fields, phonons or spin–orbit coupling", "program": "dft", "known_error": "In our tests on 54 crystals with direct gaps over 1.2 eV, it missed the refractive index measured below the gap by 3% on average, while Abbe numbers were about a quarter too high, and absorption near the edge was often only half the measured."}, "notes": ["With an empty 5f shell, the real absorption can begin far under HSE06's gap. UO₃'s begins about 1 eV under it (Wei et al., Chem. Sci. 16, 6744, 2025), and uranyl salts absorb from 2.5 eV (Skrodzki et al., Sci. Rep. 8, 11629, 2018), though our HSE06 gives UO₂F₂ a gap of 5.0 eV. If p, d or f levels of uranium form a band edge, spin–orbit coupling mixes them, which can brighten a weak or forbidden transition, though not one that parity forbids. r²SCAN misplaces the f levels of uranium, so the transitions from or to them are unreliable.", "The onsets share the error of HSE06's gap.", "The remaining notes are on the crystal's structure and ground state.", "Where empty 5f levels set the gap, that in r²SCAN can be far narrower than a hybrid functional's, and we haven't tested it against measurement.", "With spin–orbit coupling a gap in r²SCAN is usually too narrow, so it needn't be nearer the real one than the gap without."], "caution": "Some of these results are doubtful; see the notes after them.", "values": {"refractive_index_at_long_wavelengths": 1.98, "electronic_permittivity": 3.94, "refractive_index_at_589_nm": 2.04, "refractive_index_at_589_nm_by_polarisation": {"along b": 2.03, "at 42° from c": 2.04, "at 27° from a": 2.06}, "birefringence_at_long_wavelengths": 0.018, "birefringence_at_589_nm": 0.034, "abbe_number": 23, "onset_of_direct_absorption_at_1_per_μm_eV": 4.27, "onset_above_band_gap_eV": 0.09, "onset_of_direct_absorption_at_10_per_μm_eV": 4.36, "direct_absorption_at_589_nm_per_μm": 0, "efficiency_of_an_ideal_solar_cell_0.5_μm_thick_by_direct_absorption_percent": 0.0}, "structure": {"cell": {"a": 7.235, "b": 5.591, "c": 13.608, "beta": 104.83}, "sites": [["U", "4e", 0.1661, 0.179, 0.3515], ["Mo", "4e", 0.2896, 0.5882, 0.6046], ["O", "4e", 0.073, 0.0536, 0.7789], ["O", "4e", 0.1308, 0.6732, 0.1071], ["O", "4e", 0.2017, 0.1036, -0.0004], ["O", "4e", 0.2441, 0.5926, 0.9162], ["O", "4e", 0.3001, 0.075, 0.2163], ["O", "4e", 0.4772, 0.1874, 0.8923]], "relaxed_in": "r²SCAN", "starting_structure": "a calculated one from the Materials Project"}, "ground_state": {"method": "r²SCAN", "program": "dft", "energy_above_hull_meV_per_atom": 0, "magnetic_order": "none"}, "notes_on_the_results": {"notes": ["Every transition is moved up by 1.60 eV, which makes the least direct gap 4.24 eV, as in HSE06. The band gap in HSE06 is 4.17 eV, and without phonons nothing is absorbed between the two.", "The transition across r²SCAN's least direct gap, at Γ, is forbidden or nearly so: its Kane energy 2|p|²/m is under 0.01 eV. The first transition at that point whose mean Kane energy is 1 eV or more lies 2.39 eV higher.", "The polarisations' onsets lie close together: their spread, from where one reaches 1 per μm to where all do, is 0.07 eV.", "Up to 11 eV, the mean ε₂, smoothed, has peaks of 4.3 at 4.9 eV, 5.5 at 6.8 eV and 4.8 at 8.9 eV.", "Spin–orbit coupling, which is left out, narrows the least direct gap by 0.24 eV, and may move the onsets by as much.", "A uranyl group also absorbs light from about 2.5 eV (Skrodzki et al., 2018, Sci. Rep. 8, 11629), by an excitation within the group, which a band gap leaves out."]}, "run_times": {"this_property": ["HSE06 single point with band energies (32 atoms, 24 k-points, bands at 9 k-points): 5.1 min on 32 vCPUs (AMD EPYC).", "r²SCAN single point with independent-particle optics, 2 runs (32 atoms, 36 k-points): 26 s (1 k-point for the optics, 122 empty bands) and 7.0 min (176 empty bands) on 16 vCPUs (AMD EPYC).", "Together these used 4.7 vCPU-hours."]}}